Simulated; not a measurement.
{"formula": "Ca2Rh5AgB2", "space_group": "P4/mbm", "property": "plasma frequency and Fermi velocity", "method": {"name": "r²SCAN", "program": "The DFT code and BoltzTraP2 26.3.1", "known_error": "In our tests on 28 metals, its plasma frequencies missed the measured ones by 13% in the median and were mostly too high, most of all in the magnets Fe and FeSn, at 1.7 and 2.6 times the measured."}, "notes": ["BoltzTraP2 interpolated the bands from 504 irreducible k-points. The sums over the Fermi surface are at 300 K, without spin–orbit coupling. The plasma frequency is Drude's, unscreened. All electrons are taken to have one mean free path λ, which isn't calculated. Correlations that make electrons heavier are left out."], "values": {"plasma_frequency_eV": 4.32, "rms_fermi_velocity_1e5_m_per_s": 5.15, "resistivity_times_mean_free_path_1e-16_ohm_m2": 14.2, "lowest_plasma_frequency_eV": 2.87, "highest_plasma_frequency_eV": 6.28, "resistivity_times_mean_free_path_along_best_axis_1e-16_ohm_m2": 7.1, "resistivity_times_mean_free_path_along_worst_axis_1e-16_ohm_m2": 28.3}, "structure": {"cell": {"a": 9.795, "c": 3.009}, "sites": [["Ca", "4g", 0.1777, 0.6777, 0], ["Rh", "2c", 0, 0.5, 0.5], ["Rh", "8j", 0.0697, 0.2295, 0.5], ["Ag", "2a", 0, 0, 0], ["B", "4g", 0.3775, 0.8775, 0]], "relaxed_in": "r²SCAN", "starting_structure": "a calculated one from the Alexandria database"}, "ground_state": {"method": "r²SCAN", "program": "dft", "energy_above_hull_meV_per_atom": 75, "magnetic_order": "none"}, "notes_on_the_results": {"notes": ["The plasma frequency is 2.87 eV in the ab plane and 6.28 along c, with a root mean square of 4.32. On their own k-mesh, these sums have 0.39 states per eV and atom at the Fermi level.", "The resistivity times λ is 28.3 × 10⁻¹⁶ Ω m² in the ab plane and 7.10 along c, with a harmonic mean of 14.2."]}, "run_times": {"this_property": ["r²SCAN single point with band energies, 7 runs (20 atoms, 144 k-points): from 23 s (bands at 42 k-points) to 70 s (bands at 320 k-points) on 16 vCPUs (Intel Xeon), summing to 6.0 min.", "BoltzTraP2, band interpolation and Boltzmann transport, 4 runs (20 atoms, 15 bands): from 4 s (90 irreducible k-points) to 8 s (504 irreducible k-points) on 4 vCPUs, summing to 23 s.", "Together these used 97 vCPU-minutes."]}}